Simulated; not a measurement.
{"formula": "Cs3InP2", "space_group": "P-1", "property": "surface energy and band edges", "of": {"face": "(1 1 0)", "termination": "half a plane of Cs, with Cs at 0.28 Å, Cs at 0.96 Å, half a plane of Cs at 1.47 Å and P at 1.65 Å beneath it as cut"}, "method": {"name": "r²SCAN+rVV10 on a slab", "program": "dft"}, "notes": ["The cut isn't flat, but goes round some atoms.", "The slab is bare and stoichiometric. A learned potential (PET-OMat) chose its cut and starting positions, from which r²SCAN+rVV10 relaxed it, with its middle held."], "caution": "Some of these results are doubtful; see the notes after them.", "structure": {"cell": {"a": 9.591, "b": 12.799, "c": 15.792, "alpha": 81.33, "beta": 81.81, "gamma": 70.79}, "sites": [["Cs", "2i", 0.0179, 0.1354, 0.4597], ["Cs", "2i", 0.0368, 0.1495, 0.9099], ["Cs", "2i", 0.0816, 0.5172, 0.1914], ["Cs", "2i", 0.1, 0.168, 0.1848], ["Cs", "2i", 0.2404, 0.2758, 0.6441], ["Cs", "2i", 0.2532, 0.8331, 0.265], ["Cs", "2i", 0.2674, 0.8165, 0.885], ["Cs", "2i", 0.2892, 0.5449, 0.7551], ["Cs", "2i", 0.3531, 0.2649, 0.3257], ["Cs", "2i", 0.3878, 0.6662, 0.5178], ["Cs", "2i", 0.4256, 0.5996, 0.0852], ["Cs", "2i", 0.4584, 0.0156, 0.7985], ["In", "2i", 0.1385, 0.5257, 0.4375], ["In", "2i", 0.1679, 0.3958, 0.9874], ["In", "2i", 0.3621, 0.9891, 0.5734], ["In", "2i", 0.4199, 0.1459, 0.9906], ["P", "2i", 0.037, 0.5797, 0.588], ["P", "2i", 0.103, 0.613, 0.9618], ["P", "2i", 0.1523, 0.9892, 0.6806], ["P", "2i", 0.3061, 0.2837, 0.8573], ["P", "2i", 0.3041, 0.9788, 0.0396], ["P", "2i", 0.3499, 0.5448, 0.3398], ["P", "2i", 0.3643, 0.2956, 0.0994], ["P", "2i", 0.4053, 0.9521, 0.417]], "relaxed_in": "r²SCAN+rVV10", "starting_structure": "a calculated one from the Materials Project", "slab": {"atoms": 96, "thickness_A": 17.3, "surface_cell": {"a": 13.23, "b": 15.79, "gamma": 87.6}}}, "values": {"surface_energy_J_per_m2": null, "ionisation_energy_eV": null, "electron_affinity_eV": null}, "ground_state": {"method": "r²SCAN+rVV10", "program": "dft", "energy_above_hull_meV_per_atom": 0, "magnetic_order": "none"}, "notes_on_the_results": {"notes": ["More than 3.5 Å below the face, neighbouring atoms move 0.6 Å against each other as the slab relaxes, so it may no longer be a piece of this crystal. So its figures are unreliable, and none is given as a value.", "The cut breaks 11.5 Cs–P (3.46 to 4.09 Å) bonds per nm², besides 1.0 Cs–P (4.27 Å) contacts, for the two new faces together.", "The remaining notes are on the crystal's structure and ground state.", "At its size, the gap in r²SCAN+rVV10 is typically 20 to 40% too narrow, by our tests, and can be under half the real one."], "on_the_method": {"known_error": "None applies, since it gives no value."}}, "run_times": {"this_property": ["The learned potential PET-OMat, first guess at the structure, which DFT may not use (48 atoms): 16 s on 4 vCPUs (AMD EPYC).", "The learned potential PET-OMat, screening and relaxations of candidate slabs, 3 runs (at most 128 atoms): from 2.9 min (1 face) to 17 min (15 faces) on 16 vCPUs, summing to 23 min.", "r²SCAN+rVV10 relaxation in a fixed cell, 6 runs (cell with vacuum): from 79 s (96 atoms, 2 k-points, 9 steps) to 9.3 min (96 atoms, 4 k-points, 15 steps) on 16 vCPUs, summing to 24 min.", "r²SCAN+rVV10 single point, 16 runs: from 18 s (48 atoms, 4 k-points, cell with vacuum) to 9.2 min (192 atoms, 4 k-points, cell with vacuum) on 16 vCPUs, summing to 37 min.", "r²SCAN+rVV10 single point (192 atoms, 15 k-points, cell with vacuum): 15 min on 32 vCPUs (Intel Xeon).", "r²SCAN+rVV10 single point with band energies, 4 runs: from 8 s (48 atoms, 6 k-points, bands at 1 k-point) to 12 min (144 atoms, 6 k-points, bands at 14 k-points, cell with vacuum) on 16 vCPUs, summing to 15 min.", "HSE06 single point with band energies (48 atoms, 4 k-points, bands at 4 k-points): 84 s on 32 vCPUs (Intel Xeon).", "HSE06 single point, 2 runs (4 k-points, cell with vacuum): 1.9 min (48 atoms) and 19 min (96 atoms) on 16 vCPUs.", "Together these used 41 vCPU-hours.", "These runs were for 5 cuts of its faces together."]}}